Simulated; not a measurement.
{"film": "amorphous In–Zn oxide (In:Zn = 1:3)", "defect": "an oxygen vacancy", "method": "Plane-wave PAW DFT in VASP 6.6.1, with the potentials In_d, Ga_d_GW, Zn, O and H, at 450 eV, in a periodic amorphous cell of about 72 metal atoms, made self-consistent at the one k-point (¼, ¼, ¼). Each run begins with a rough one in PBEsol, which in a charged cell gives a BRMIX warning, as it starts from neutral atoms. Every run is a single point at a structure that r²SCAN relaxed in our DFT code, in a cell that a learned potential had quenched. A defect's structure is a minimum from a search about one site. It needn't be the lowest there, nor its charge the stable one. The cell has one defect for about 100 O, and a uniform background cancels any charge. Its O are matched to the perfect film's by the least movement, which also names any vacant site, and a distance from the defect is from the nearest of that site and its H. r²SCAN and LAK are meta-GGAs, and HSE06 is a screened hybrid. A shift is a core electron's binding energy, as XPS sees it, less its element's mean in the perfect cell. An initial-state shift has no hole, and is that of the depth of r²SCAN's 1s level, for the metals too. A shift with the hole comes from the cost in total energy of taking an electron from one atom's O 1s, In 3d, Ga 2p or Zn 2p shell and out of the cell, while the valence electrons relax, without spin, and the atoms and the other core electrons are held. That cost less the 1s level's depth is set against its mean over eight O, or two atoms of that metal, drawn at random from the perfect cell, and the difference is added to the initial-state shift. A defect's cell is aligned with the perfect one on the levels of the half of the atoms that lie furthest from the defect. The atoms described are any hydroxyl's O, the nearest metal to any H on metal and, where electrons are trapped, the nearby metal or pair of metals whose spheres gain most s electrons in r²SCAN. Beside an H, those must also match the metals that hold the electrons in our DFT code. If that leaves no O or no metal, the most changed one is added, which is that within 4 Å whose 1s level the defect moves most, up or down. In, Ga and Zn count as bonded to O within 2.65, 2.35 and 2.5 Å, and to H within 2.45, 2.2 and 2.25, and H to O within 1.3.", "film's_making": "The film is modelled by 7 cubic, periodic and stoichiometric cells of 153 atoms, with no surface and no hydrogen of their own. A learned potential cooled each from a melt, at 30 K/ps from 1,900 to 700 K, at no pressure. Most compositions were cooled more slowly, but those like this one then tend to crystallise. 3 more of this film's cells were dropped for beginning to crystallise. r²SCAN relaxed the cells to zero pressure, though a cube keeps a shear stress of about 1 GPa, and aged them: it put a vacancy (neutral, and +2) or a proton at each O, or a hydride beside each metal atom, relaxed, undid that and relaxed again, and kept any form that was over 0.04 eV lower with no O–O or metal–metal bond. A wider search can still find lower ones. A sputtered or ALD film isn't made so, and its structure may differ.", "known_errors": "An initial-state shift can have the wrong sign beside a defect: in our first 450 or so defects, r²SCAN's hole added 0.4 to 1.0 eV at a hydroxyl, and took 0.3 to 1.0 eV from a metal with trapped electrons, 0.2 ± 0.1 from a hydride's metal and 0.1 ± 0.2 from an O beside a vacancy. Beside a charged defect that was alone, with no free carriers, the shifts would be roughly 0.2 eV higher for each positive charge and lower for each negative one, which can be 100% of them, and that isn't added. The few drawn atoms leave the zero of the shifts with a hole unsure by about 0.04 eV, or 8% of a shift of 0.5 eV. In five defects' cells, a cutoff of 600 eV or four k-points moved r²SCAN's shifts by at most 0.01 eV, or 2% of their mean size. Between gases, such shifts were within about 5% of those of PySCF with all electrons, though each metal had only two or three gases. No larger cell was tried, and no second code has repeated a film.", "lab_check": "Against hydroxyls' measured O 1s shifts in eight crystalline hydroxides and oxyhydroxides, r²SCAN's were 14% (0.16 eV) off on average, mostly too small, which passes our bar of 25%. LAK's and HSE06's were 12% off. In amorphous InGaZnO₄, ZnGa₂O₄ and ZnAl₂O₄, seven separations of O 1s from a metal's line, less the same in that metal's own oxide, were 92% (0.23 eV) off in r²SCAN, which misses that bar, though the sources themselves scatter by 0.1 to 0.3 eV. The shifts of metal–metal bonds in GaSe and InSe had the right sign and were 33% too small, but are too few for a test. No shift at a vacancy or a hydride was checked.", "series": "XPS shifts: oxygen vacancies in amorphous In–Zn oxide (In:Zn = 1:3)", "cell": {"name": "cell 3, site 77", "atoms_with_no_defect": "In18 Zn54 O81", "side_Å": 12.39, "film's_density_g/cm³": 6.03}, "charge": "0", "metals_about_the_vacant_site_in_the_perfect_film": "In2Zn2", "atoms_within_4_Å_of_the_defect_or_described_below,_by_their_numbers_in_this_cell,_xyz_in_Å": "the vacant site: 0.00 0.00 0.00; Zn 52: -0.16 -0.62 1.50; In 4: 1.32 -1.31 -0.82; Zn 36: -2.11 -0.70 -0.07; In 0: 2.00 1.40 0.96; O 141: -2.32 1.37 0.15; O 138: 1.14 0.07 -2.46; Zn 39: -0.86 2.57 -0.19; O 78: 0.87 0.67 2.55; O 75: 2.76 -0.57 0.56; O 123: -1.98 -1.06 -2.09; Zn 46: -0.72 0.08 -3.09; O 132: 0.29 -3.11 -0.92; O 106: 0.56 -2.30 2.25; O 87: 0.71 3.03 1.02; Zn 22: -0.44 -3.30 0.95; O 91: -1.67 -0.67 2.97; O 150: -2.18 -2.72 0.25; O 73: 0.26 3.09 -1.71; O 82: 2.86 2.43 -0.65; Zn 49: -0.76 0.96 3.64; In 14: 2.05 2.04 -2.61", "about_this_form": ["In r²SCAN this form's highest filled level lies over the conduction edge or within 0.3 eV of it, so in a larger cell the band may take its electrons."], "atoms": [{"line": "O 1s of atom 78", "is": "the most changed O within 4 Å", "neighbours_(and_how_many_O_each_metal_has)": "Zn at 1.95 Å (3 O), Zn at 1.98 Å (4 O), In at 2.09 Å (5 O), In at 2.13 Å (6 O)", "from_the_defect_Å": 2.78, "in_the_perfect_film": "Zn at 1.95 Å (4 O), Zn at 1.98 Å (4 O), In at 2.08 Å (6 O), In at 2.08 Å (6 O)", "moved_from_there_Å": 0.12, "initial-state_shift_in_r²SCAN_eV": -0.4, "of_which_the_change_from_the_perfect_film_eV": 0.2, "shift_with_the_hole_eV": {"r²SCAN": -0.39, "LAK": -0.43, "HSE06": -0.41}}, {"line": "Zn 2p of atom 52", "is": "a metal with a share of the trapped electrons", "neighbours": "O at 1.95, 1.98 and 2.10 Å; nearest metal Zn at 2.51 Å", "from_the_defect_Å": 1.63, "in_the_perfect_film": "O at 1.92, 1.93, 1.95 and 1.99 Å; nearest metal Zn at 2.63 Å", "moved_from_there_Å": 0.29, "s_electrons_gained_in_r²SCAN": 0.06, "initial-state_shift_in_r²SCAN_eV": 0.84, "of_which_the_change_from_the_perfect_film_eV": 0.82, "shift_with_the_hole_eV": {"r²SCAN": -0.17, "LAK": -0.28, "HSE06": -0.26}}, {"line": "In 3d of atom 4", "is": "a metal with a share of the trapped electrons", "neighbours": "O at 2.07, 2.12, 2.15 and 2.21 Å; nearest metal Zn at 2.84 Å", "from_the_defect_Å": 2.03, "in_the_perfect_film": "O at 2.05, 2.12, 2.15, 2.17 and 2.18 Å; nearest metal Zn at 2.92 Å", "moved_from_there_Å": 0.17, "s_electrons_gained_in_r²SCAN": 0.06, "initial-state_shift_in_r²SCAN_eV": 0.17, "of_which_the_change_from_the_perfect_film_eV": 0.3, "shift_with_the_hole_eV": {"r²SCAN": -0.35, "LAK": -0.4, "HSE06": -0.43}}], "other_atoms_within_4_Å": {"columns": "the atom (and its neighbours), its distance from the defect in Å, its initial-state shift in r²SCAN, and the change in that from the perfect film, in eV", "rows": ["Zn 36 (4 O, was 5 O) 2.22 0.49 0.29", "In 0 (5 O, was 6 O) 2.62 -0.23 0.17", "O 141 (InZn3) 2.70 0.32 0.19", "O 138 (In2Zn2) 2.71 0.21 0.13", "Zn 39 (4 O) 2.72 0.24 0.19", "O 75 (In3, was In4) 2.87 0.01 -0.02", "O 123 (InZn3) 3.07 0.58 0.00", "Zn 46 (4 O) 3.18 0.17 0.02", "O 132 (In2Zn2) 3.25 -0.38 -0.08", "O 106 (InZn3) 3.27 -0.16 -0.08", "O 87 (InZn3) 3.28 -0.36 0.17", "Zn 22 (4 O) 3.46 -0.20 0.01", "O 91 (InZn3) 3.47 0.03 -0.09", "O 150 (InZn3) 3.50 -0.14 -0.05", "O 73 (InZn3) 3.54 -0.04 0.09", "O 82 (In2Zn2) 3.81 -0.06 0.04", "Zn 49 (4 O) 3.84 -0.01 -0.04", "In 14 (6 O) 3.89 -0.19 0.05"]}, "initial-state_shifts_in_r²SCAN_of_the_cell's_80_O": {"mean_change_from_the_perfect_film_of_the_12_within_4_Å_eV": 0.04, "greatest_eV": {"here": 0.6, "at_the_same_sites_in_the_perfect_film": 0.59}, "number_over_+0.8_eV": {"here": 0, "at_the_same_sites_in_the_perfect_film": 0}}, "mean_seconds_for_one_hole_on_16_vCPUs,_with_the_last_two_starting_from_r²SCAN's_orbitals": {"the start in PBEsol": 187, "r²SCAN": 294, "LAK": 467, "HSE06": 1834}, "run_times": ["r²SCAN ground state, with core levels and field gradients, in VASP, 2 runs (152 to 153 atoms): 362 to 985 s each on 16 vCPUs (AMD EPYC, Intel Xeon).", "single points with a core hole in r²SCAN, then LAK, then HSE06, in VASP, 3 runs (152 atoms): 2,208 to 3,475 s each on 16 vCPUs (AMD EPYC, Intel Xeon).", "LAK ground state, with core levels and field gradients, in VASP (152 atoms): 552 s on 16 vCPUs (AMD EPYC).", "HSE06 ground state, with core levels and field gradients, in VASP (152 atoms): 1,784 s on 16 vCPUs (Intel Xeon)."]}